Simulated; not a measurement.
{"formula": "Bi2Te3", "space_group": "R-3m", "property": "vacancy", "of": {"defect": "Bi vacancy", "charge": 0}, "method": {"name": "r²SCAN+rVV10 supercell, relaxed in a fixed cell", "program": "dft", "known_error": "In 25 pure metals the vacancy's energy was 0.3 eV from the measured one on average and up to 1.1 eV off, and five vacancies other than O's in compounds with a gap were 0.2 to 1.1 eV too low; no alloy or metallic compound was checked, and of magnetic compounds only two oxides, whose O vacancies were 0.3 and 0.9 eV too high."}, "notes": ["It is in a supercell of 60 atoms that repeats every 13.2 Å.", "In the compound the chemical potential of Bi is at most its element's, and wherever it is lower, the vacancy costs less by as much.", "A hybrid might put the form with bonded anions lowest, since a functional without exact exchange favours holes that are spread out. HSE with 34.5% exact exchange and spin–orbit coupling puts the Te–Te pair of CdTe's Cd vacancy 0.52 eV under the tetrahedral form (Kavanagh et al., arXiv:2103.00984).", "This functional tends to spread holes that may really be localised, with a distortion and a deep level, and no starting structure was made to localise a single one.", "Only the neutral defect was calculated, though in a crystal with a gap a charged one may cost less.", "The values leave out spin–orbit coupling.", "The remaining notes are on the crystal's structure and ground state.", "The ground state's two gaps alone don't show whether spin–orbit coupling has inverted the bands.", "Without spin–orbit coupling, the gap in r²SCAN+rVV10 of a compound of Pb, Bi or Po can be far wider than the real one, as it is in PbTe and Bi₂Te₃.", "With spin–orbit coupling a gap in r²SCAN+rVV10 is usually too narrow, unless the bands are inverted, so it needn't be nearer the real one than the gap without."], "caution": "The crystal's structure or ground state is in some doubt; see the notes after the results.", "values": {"formation_energy_with_its_atom_put_in_its_element_eV": 2.24, "the_same_with_no_atom_moved_eV": 2.65, "element_as": "rhombohedral Bi (space group R-3m)", "change_of_net_moment_muB": null}, "structure": {"cell": {"a": 4.393, "c": 31.468}, "sites": [["Bi", "6c", 0, 0, 0.3982], ["Te", "3a", 0, 0, 0], ["Te", "6c", 0, 0, 0.2141]], "relaxed_in": "r²SCAN+rVV10", "starting_structure": "a measured one from the Crystallography Open Database"}, "ground_state": {"method": "r²SCAN+rVV10", "program": "dft", "energy_above_hull_meV_per_atom": 0, "magnetic_order": "none"}, "notes_on_the_results": {"notes": ["Relaxing moves the nearest atoms: 6 Te by 0.01 Å inwards on average.", "It has no moment in this cell, where both spins share an odd number of electrons equally, though a lone vacancy would have at least one unpaired. A state with 1.7 μB lies 0.03 eV lower in this cell. It was set aside, since it lies higher once each has its estimated correction for band filling. That estimate is rough for such a vacancy, so its moment is unsure. The crystal's gap in r²SCAN+rVV10 is 0.70 eV, and the vacancy leaves 3.0 holes in the valence band or near it. Electrons or holes crowd the band of so small a cell, and an estimate of that, 0.62 eV, has been taken off the energy. Even so, the vacancy's energy can lie 0.5 eV from a lone one's.", "A learned potential (PET-OMat) gave DFT its first guess, and found no other low minimum by pushing the atoms around this vacancy. Three further starting structures for DFT had a new bond between two of the vacancy's anions. Those gave no clearly lower form. Also relaxed: the same site from a starting structure with bonded anions, 0.41 eV higher, but 0.07 eV lower without our estimates for crowded bands (its largest move is Te's 1.10 Å and its shortest new contact is Te–Te at 2.79 Å); the same site from a starting structure with bonded anions, 0.45 eV higher (its largest move is Te's 0.82 Å and its shortest new contact is Te–Te at 2.81 Å).", "The remaining notes are on the crystal's structure and ground state.", "Learned potentials relaxed some other structures of this formula and put them higher, and DFT didn't calculate them, so one may still be lower."]}, "run_times": {"this_property": ["The learned potential PET-OMat, relaxations of a supercell with a vacancy (59 atoms, 1 defect position): 35 s on 16 vCPUs (AMD EPYC).", "r²SCAN+rVV10 relaxation in a fixed cell, 7 runs (6 k-points): from 72 s (60 atoms, 5 steps) to 3.4 min (59 atoms, spin-polarised, 7 steps) on 16 vCPUs (AMD EPYC), summing to 15 min.", "r²SCAN+rVV10 single point, 12 runs (59 atoms): from 47 s (6 k-points) to 2.5 min (3×3×3 k-mesh) on 16 vCPUs (AMD EPYC), summing to 20 min.", "r²SCAN+rVV10 single point, 2 runs (5 atoms): 6 s (72 k-points) and 14 s (324 k-points) on 4 vCPUs (Intel Xeon).", "Together these used 9.5 vCPU-hours.", "Its runs, timed or not, include those on the perfect crystal, but not any shared ones behind its element's energy."]}}